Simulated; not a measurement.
{"formula": "Li2Cd2O3", "space_group": "C2/m", "property": "Bader charges", "method": {"name": "r²SCAN, with Bader's analysis of the density", "program": "our DFT code", "known_error": "In our tests on over 100 crystals, our DFT code's and VASP's mean charges of an element differed by 0.01 e in the median, and by about 0.3 e at most, in perchlorates, where our DFT code's match a calculation with all the electrons."}, "notes": ["Sites are numbered by element in the order of the structure's list, and are given only where an element's atoms differ by 0.05 e or more.", "A Bader charge is not an oxidation state: in a salt it's usually smaller, and in an alloy it also counts how the atoms share the space.", "Our own script averages the atoms' charges, and gives any maximum of the density on a bond between two like atoms of a non-metal or metalloid to those atoms.", "The remaining notes are on the crystal's structure and ground state.", "The gap of an oxide of Zn, Cd, In or tetravalent Sn in r²SCAN is often half the real one."], "caution": "The crystal's structure or ground state is in some doubt; see the notes after the results.", "values": {"mean_charges_e": {"Li": 0.88, "Cd": 1.18, "O": -1.37}, "charges_of_unlike_sites_e": {"O1": -1.34, "O2": -1.39}, "mean_basin_volumes_Å3": {"Li": 2.9, "Cd": 15.9, "O": 15.0}}, "structure": {"cell": {"a": 10.584, "b": 3.208, "c": 5.357, "beta": 114.81}, "sites": [["Li", "4i", 0.1795, 0, 0.3288], ["Cd", "4i", 0.395, 0, 0.1558], ["O", "2a", 0, 0, 0], ["O", "4i", 0.2103, 0, 0.7044]], "relaxed_in": "r²SCAN", "starting_structure": "a calculated one from the Alexandria database"}, "ground_state": {"method": "r²SCAN", "program": "our DFT code", "energy_above_hull_meV_per_atom": 55, "magnetic_order": "none"}, "notes_on_the_results": {"notes": ["The remaining notes are on the crystal's structure and ground state.", "Learned potentials relaxed some other structures of this formula and put them higher, and DFT didn't calculate them, so one may still be lower."]}, "run_times": {"this_property": ["Our DFT code, r²SCAN single point with Bader charges (7 atoms, 480 k-points): 9 s on 4 vCPUs (Intel Xeon)."]}}